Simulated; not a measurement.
{"formula": "GeSiSe3", "space_group": "C2/m", "property": "point defect", "of": {"defect": "interstitial H"}, "method": {"name": "r²SCAN+rVV10 supercell at one k-point, searched from several starting structures in PBEsol, corrected for its size, and set against HSE06's band edges", "program": "VASP 6.6.1, with our DFT code for the band edges and the permittivity, and pydefect 0.10.1 for the correction", "known_error": "Hydrogen's levels were 0.07 eV from measured ones on average in eight semiconductors; formation energies were 0.5 eV off for Schottky and Frenkel pairs, nearly all in halides, and a like calculation of neutral oxygen vacancies was 0.8 eV off."}, "notes": ["Charges from +1 to −1 were calculated, in a supercell of 50 atoms whose images lie 10.9 Å apart. There, at one mean-value k-point, away from Γ, VASP relaxed eleven defect structures with PBEsol, and then, with r²SCAN+rVV10, the best at each charge that the defect held. A relaxation stops, often at its first step in the second functional, once it is predicted to gain under 4 meV more in the first or 8 meV in the second, and that gain is counted. One that runs out of steps may have up to 50 meV left. The size correction (after Kumagai and Oba) uses a static permittivity of 7.3 to 11.8 by axis.", "H₂ is taken as no richer than at 1000 K and 1 bar, and all else is at 0 K.", "Only its likeliest places were calculated, so a lower one may have been missed. Only the nearest neighbours are listed, so longer bonds may be left out."], "caution": "The crystal's structure or ground state is in some doubt; see the notes after the results.", "structure": {"cell": {"a": 11.943, "b": 3.627, "c": 11.646, "beta": 91.08}, "sites": [["Ge", "4i", 0.101, 0, 0.1245], ["Si", "4i", 0.3911, 0, 0.296], ["Se", "4i", 0.1478, 0, 0.5868], ["Se", "4i", 0.312, 0, 0.1205], ["Se", "4i", 0.4155, 0, 0.7193]], "relaxed_in": "r²SCAN+rVV10", "starting_structure": "a calculated one from the Alexandria database"}, "values": {"host_band_gap_eV": 1.54, "stable_charges": [1, -1], "transition_levels": [{"charges": "+1/-1", "above_valence_band_eV": 0.88, "below_conduction_band_eV": 0.67}], "formation_energy_with_fermi_level_at_valence_band_top_eV": {"+1": 0.67, "0": 1.83, "-1": 2.42}, "formation_energy_with_fermi_level_in_mid_gap_eV": 1.44, "growth_for_these_energies": {"favours_the_defect": "most", "chemical_potentials_from_elements_at_0_K_eV": {"H": -0.71}, "in_equilibrium_with": ["H₂ gas at 1000 K and 1 bar"]}, "capture_of_a_carrier": {"charge_before": 0, "captures": "electron", "zero_phonon_line_eV": 0.96, "relaxation_energy_eV": 0.71, "mean_phonon_energy_meV": null, "huang_rhys_factor": null, "classical_barrier_to_nonradiative_capture_eV": null, "emission_peak_if_radiative_eV": null, "emission_width_at_300_K_eV": null}}, "ground_state": {"method": "r²SCAN+rVV10", "program": "our DFT code", "energy_above_hull_meV_per_atom": 63, "magnetic_order": "none"}, "notes_on_the_results": {"notes": ["Aligned by the mean electrostatic potential, HSE06's valence-band top lies 0.28 eV below r²SCAN+rVV10's, and its conduction-band bottom 0.21 eV above r²SCAN+rVV10's, whose gap is 1.05 eV with the supercell's settings. Unless it is said below, a deep level stays put while those edges move, so its depth changes by that edge's shift.", "The level (+1/−1) takes more than one electron at once (negative U), and there the charge 0 lies 0.29 eV higher.", "At a charge of +1, it has 2 Se at 1.66 to 1.91 Å. At a charge of −1, it has 1 Si at 1.60 Å and 1 Ge at 1.91 Å.", "At a charge of 0 the defect can capture an electron from the conduction-band bottom, which frees 0.96 eV. The atoms then rearrange, by 16.5 amu^½ Å in mass-weighted distance, and give 0.71 eV to phonons, so the emission peaks at 0.24 eV. An atom moves by 1.5 Å or more, so that distance is too long if a like site lies nearer. By the forces that set off that motion, the phonons' mean energy is 16 meV, and so the Huang–Rhys factor is 46. That makes the band 0.25 eV wide at half its height in the cold, and 0.46 eV at 300 K. The two states' parabolas cross 0.02 eV up, which is the classical barrier to capture without light. Any error in HSE06's gap passes into these energies. This capture is at the level (0/−1), 0.58 eV above the valence-band top and 0.96 eV below the conduction-band bottom. That isn't among the levels above, since the state at a charge of 0 misses being stable by 0.29 eV where it comes nearest. In that state, with one unpaired electron and 53% of the atoms' spin on two Ge, it has 1 Se at 1.55 Å, and one Ge atom has moved 1.1 Å off its site. One pair of parabolas doesn't describe so long a move, so the phonons' energy, the Huang–Rhys factor and the barrier can't be trusted. By these energies so much of what the capture frees goes to phonons that it would hardly give light, so its peak and width are only for information. In our tests in GaN, this method's emission peaks were 0.15 to 0.9 eV too low.", "The remaining notes are on the crystal's structure and ground state.", "At its size, the gap in r²SCAN+rVV10 is typically 20 to 40% too narrow, by our tests, and can be under half the real one."]}, "run_times": {"this_property": ["Our DFT code, r²SCAN single point, 2 runs (10 atoms): 9 s (48 k-points) and 18 s (160 k-points) on 4 vCPUs (Intel Xeon 6975P-C).", "Our DFT code, r²SCAN single point with band energies, 3 runs (10 atoms, 48 k-points): from 9 s (bands at 10 k-points) to 17 s (bands at 31 k-points) on 4 vCPUs (Intel Xeon), summing to 42 s.", "Our DFT code, HSE06 single point with band energies (10 atoms, 96 k-points, bands at 2 k-points): 35 min on 16 vCPUs (AMD EPYC).", "Our DFT code, r²SCAN single point with band energies (10 atoms, 96 k-points, bands at 4 k-points): 15 s on 4 vCPUs (AMD EPYC).", "Our DFT code, r²SCAN DFPT Γ-point phonons, permittivity and Born charges with their ground state (10 atoms, 96 k-points, 324-point k-mesh for the density and further k-points of its own for the field's response): 1.9 min on 16 vCPUs (AMD EPYC).", "pydefect, finite-size charge corrections, 13 runs: 2 to 4 s each on 4 vCPUs (AMD EPYC), summing to 37 s.", "Its runs, timed or not, include those on the perfect crystal, and any on an element, but not those behind its hull of competing phases."]}}